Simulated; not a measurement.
{"formula": "CaPd2Si2", "space_group": "I4/mmm", "property": "a calculation that gave no result", "of": {"calculation": "a search for hops in a learned potential", "settings": {"ion": "Pd", "by": "vacancy"}}, "method": {"name": "a search for hops in a learned potential, for the crystal as relaxed in r²SCAN", "program": "UPET 0.3.1, and the DFT code"}, "structure": {"cell": {"a": 4.189, "c": 9.893}, "sites": [["Ca", "2a", 0, 0, 0], ["Pd", "4d", 0, 0.5, 0.25], ["Si", "4e", 0, 0, 0.3792]], "relaxed_in": "r²SCAN", "starting_structure": "a calculated one from the Materials Project"}, "ground_state": {"method": "r²SCAN", "program": "dft", "energy_above_hull_meV_per_atom": 0, "magnetic_order": "none"}, "notes_on_the_results": {"notes": ["No barrier is given for Pd by vacancies, since the lowest path that was found between Pd's own sites needs a hop of 2.96 Å, while Si's lie 2.45 Å from them, so that a cycle of jumps through those, which isn't tried, may be lower. So DFT had no sound path to calculate. The search ran in the learned potential PET-MAD, in a supercell of 45 atoms that repeats every 9.9 Å, with the crystal's lattice held. The vacancy and its saddles were then relaxed again in a cell of 270 atoms (17.3 Å), whose energies are given. Energies are counted from the vacancy's lowest form. The lowest hops are one of 2.96 Å along ⟨110⟩, with its saddle at 1.79 eV; one of 4.95 Å along c, at 2.68 eV; one of 5.77 Å along ⟨111⟩, at 2.87 eV. Of 4 candidate hops, 3 were followed to a saddle. As the potential relaxes them, without DFT, the hops that it followed to a saddle cross the crystal in the ab plane at 1.79 eV, which fails a check and may be far off. That figure doesn't count as a value. Every barrier, place, length and energy here, but the perfect crystal's, comes from structures that the learned potential relaxed and DFT didn't. Within one search, any second potential only recalculates the energies, with no atom moved, and its figures aren't given here."]}, "run_times": {"this_calculation": ["The learned potential PET-MAD, relaxations and nudged elastic bands for a vacancy's hops, then single points of the smaller cell in PET-OMat (44 atoms, at least 3 paths, minima and saddles relaxed again with 269 atoms): 55 min on 16 vCPUs (AMD EPYC)."]}}